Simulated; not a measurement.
{"material": "monolayer MoSe₂ on Mo(100)", "family": "contacts to monolayer semiconductors", "design": {"channel": "MoSe2", "contact": "Mo", "face": "(100)"}, "system": "monolayer MoSe₂ on Mo(100)", "channel": "MoSe₂", "contact": "Mo", "contact_structure": "bcc", "contact_face": "(100)", "method": "One unstrained sheet on a slab of the contact, relaxed in r²SCAN+rVV10 by our DFT code, with 0.1 eV of Gaussian smearing, from a structure that the learned potential PET-MAD had chosen and relaxed. The free sheet's HSE06 band edges, with spin–orbit shifts from r²SCAN in VASP, are placed by the electrostatic potential at the sheet's innermost atoms. The values are the cells' weighted mean.", "check_against_measurements": {"summary": "Against published spectra of 18 monolayers on clean conductors (such as those of Bruix et al.), hole barriers were 0.20 eV off (root mean square, and 0.64 at worst), and the change from one channel to another 0.13 eV off, while three monolayer transistors' electron barriers (Xing et al. and Liu et al.) were 0.16 to 0.63 eV under the calculated ones. The change from one contact to another is much less sure: in those spectra it was 0.23 eV off, no better than predicting no change (0.20), and in devices, mostly of thicker flakes that were calculated as one sheet, it was 0.34 eV off against 0.42, a gain that rests on one laboratory's series, with only 5 of 14 large calculated changes measured at half their size or more. One more measured contact gave no result, as its relaxation didn't settle. A later comparison, with one spectrum each of MoSSe, WSSe, PtTe₂, phosphorene, arsenene and PbI₂ (such as that of Sakano et al.), was worse: their hole barriers were 0.38 eV off (0.73 for phosphorene), and a change of channel 0.41 eV, against 0.73 for predicting none. Beyond those, only the dichalcogenides of Mo and W, PtSe₂, InSe and GaSe were compared. The other properties, the metallic compounds and most of the other contacts weren't.", "properties": {"electron barrier": {"bar": "missed, with an error of 0.23 eV in a change of contact in spectra, against 0.20 for predicting no change, though it met the bar in devices and, over all the spectra, for a change of channel", "least_change_taken_as_resolved": "0.45 eV"}, "hole barrier": {"bar": "missed, with an error of 0.23 eV in a change of contact in spectra, against 0.20 for predicting no change, though it met the bar in devices and, over all the spectra, for a change of channel", "least_change_taken_as_resolved": "0.45 eV"}}, "failed": {"a barrier's change between two contacts, against spectra": "an error in a change of 0.23 eV, against a bar of 0.40 and 0.20 for predicting no change, though it beat that against devices"}}, "limits": "This is an ideal, clean and static contact to an undoped sheet, unlike a metal that is evaporated straight onto one. The free sheet's edges are moved rigidly, which leaves out the contact's screening of the gap and the mixing of their states. Barriers read from transistors can be far lower. Only pure Fe, Co and Ni have spin, and no charge density wave is looked for, though a contact's free top layer can relax into one. The sheet can shift one thin slab's work function by up to about 0.3 eV.", "caution": "Some of these results are doubtful; see the notes after them.", "definitions": "The electron barrier is the sheet's conduction edge less the Fermi level, and the hole barrier the Fermi level less its valence edge. The spacing is between the two facing planes of atoms. The work of separation parts the two without letting either relax.", "free_sheet": {"structure": "2H", "lattice_A": [3.304, 3.304], "ionisation_energy_eV": 5.622, "electron_affinity_eV": 3.817}, "values": {"electron_barrier_eV": 0.799, "hole_barrier_eV": 1.006, "work_function_of_slab_underside_eV": 3.916, "vacuum_level_change_on_adding_sheet_eV": 0.603, "rigid_work_of_separation_J_per_m2": 2.243, "spacing_between_outer_planes_A": 2.246}, "cells": [{"contact_thickness": "6 planes", "contact_strains": [0.032, -0.007], "area_A2": 141.78, "weight": 0.5, "values": {"electron_barrier_eV": 0.785, "hole_barrier_eV": 1.02, "work_function_of_slab_underside_eV": 3.88, "vacuum_level_change_on_adding_sheet_eV": 0.626, "rigid_work_of_separation_J_per_m2": 2.232, "spacing_between_outer_planes_A": 2.25}, "largest_force_eV_per_A": 0.007, "structure_from_learned_potential": {"cell_A": [[-4.955, -8.583, 0.0], [11.563, -8.583, 0.0], [0.0, 0.0, 27.293]], "symbols": ["Mo", "Se", "Se", "Mo", "Se", "Se", "Mo", "Se", "Se", "Mo", "Se", "Se", "Mo", "Se", "Se", "Mo", "Se", "Se", "Mo", "Se", "Se", "Mo", "Se", "Se", "Mo", "Se", "Se", "Mo", "Se", "Se", "Mo", "Se", "Se", "Mo", "Se", "Se", "Mo", "Se", "Se", "Mo", "Se", "Se", "Mo", "Se", "Se", "Mo", "Mo", "Mo", "Mo", "Mo", "Mo", "Mo", "Mo", "Mo", "Mo", "Mo", "Mo", "Mo", "Mo", "Mo", "Mo", "Mo", "Mo", "Mo", "Mo", "Mo", "Mo", "Mo", "Mo", "Mo", "Mo", "Mo", "Mo", "Mo", "Mo", "Mo", "Mo", "Mo", "Mo", "Mo", "Mo", "Mo", "Mo", "Mo", "Mo", "Mo", "Mo", "Mo", "Mo", "Mo", "Mo", "Mo", "Mo", "Mo", "Mo", "Mo", "Mo", "Mo", "Mo", "Mo", "Mo", "Mo", "Mo", "Mo", "Mo", "Mo", "Mo", "Mo", "Mo", "Mo", "Mo", "Mo", "Mo", "Mo", "Mo", "Mo", "Mo", "Mo", "Mo", "Mo", "Mo", "Mo", "Mo", "Mo", "Mo", "Mo", "Mo", "Mo", "Mo"], "positions_A": [[-1.734, -19.153, 18.56], [-1.633, -17.234, 20.123], [-1.73, -17.205, 16.084], [-3.355, -16.34, 18.576], [-3.317, -14.466, 20.255], [-3.347, -14.427, 16.948], [-4.989, -13.469, 18.644], [-5.032, -11.536, 20.29], [-5.003, -11.569, 16.992], [3.279, -22.022, 18.629], [3.21, -20.07, 20.24], [3.27, -20.122, 16.968], [1.566, -19.117, 18.544], [1.6, -17.187, 20.121], [1.638, -17.272, 16.686], [-0.017, -16.272, 18.455], [0.019, -14.443, 20.162], [-0.032, -14.302, 16.774], [-1.679, -13.507, 18.589], [-1.704, -11.577, 20.251], [-1.747, -11.55, 16.988], [-3.389, -10.566, 18.634], [-3.377, -8.667, 20.287], [-3.329, -8.733, 16.851], [4.905, -19.133, 18.606], [4.879, -17.204, 20.207], [4.981, -17.305, 16.802], [3.283, -16.295, 18.476], [3.25, -14.401, 20.154], [3.286, -14.349, 16.848], [1.619, -13.406, 18.515], [1.626, -11.548, 20.224], [1.547, -11.441, 16.817], [-0.049, -10.589, 18.602], [-0.03, -8.681, 20.251], [-0.085, -8.717, 16.905], [-1.729, -7.741, 18.624], [-1.694, -5.834, 20.293], [-1.683, -5.824, 16.981], [6.58, -16.317, 18.579], [6.539, -14.392, 20.231], [6.6, -14.38, 16.959], [4.911, -13.41, 18.551], [4.879, -11.503, 20.203], [4.863, -11.478, 16.889], [-1.721, -9.106, 14.618], [-1.211, -6.09, 14.52], [-0.531, -3.055, 14.52], [-0.024, -0.009, 14.638], [1.468, -9.823, 14.571], [2.017, -6.742, 14.569], [2.639, -3.626, 14.556], [3.981, -13.527, 14.536], [4.587, -10.428, 14.55], [5.116, -7.454, 14.748], [5.768, -4.333, 14.607], [7.136, -14.128, 14.512], [7.81, -11.068, 14.524], [8.275, -8.034, 14.722], [-3.044, -7.364, 13.16], [9.085, -12.869, 13.138], [9.657, -9.794, 13.172], [5.317, -15.332, 13.177], [0.135, -7.977, 13.144], [0.696, -4.889, 13.138], [1.298, -1.826, 13.18], [2.725, -11.644, 13.148], [3.309, -8.583, 13.101], [3.868, -5.524, 13.171], [-0.488, -11.052, 13.173], [5.916, -12.267, 13.128], [6.486, -9.185, 13.156], [7.082, -6.117, 13.183], [7.197, -14.101, 11.49], [7.787, -11.036, 11.49], [8.377, -7.97, 11.49], [4.012, -13.488, 11.49], [-1.18, -6.131, 11.49], [-0.59, -3.065, 11.49], [6.607, -17.166, 11.49], [1.416, -9.809, 11.49], [2.006, -6.744, 11.49], [2.596, -3.678, 11.49], [-1.77, -9.196, 11.49], [4.602, -10.422, 11.49], [5.192, -7.357, 11.49], [0.826, -12.875, 11.49], [5.899, -12.262, 10.012], [6.489, -9.196, 10.012], [7.079, -6.131, 10.012], [2.714, -11.649, 10.012], [9.085, -12.875, 10.012], [9.675, -9.809, 10.012], [5.31, -15.327, 10.012], [0.118, -7.97, 10.012], [0.708, -4.905, 10.012], [1.298, -1.839, 10.012], [-3.068, -7.357, 10.012], [3.304, -8.583, 10.012], [3.894, -5.518, 10.012], [-0.472, -11.036, 10.012], [4.602, -10.422, 8.327], [5.192, -7.357, 8.327], [5.781, -4.292, 8.327], [1.416, -9.809, 8.327], [7.787, -11.036, 8.327], [8.377, -7.97, 8.327], [4.012, -13.488, 8.327], [-1.18, -6.131, 8.327], [-0.59, -3.065, 8.327], [0.0, 0.0, 8.327], [7.197, -14.101, 8.327], [2.006, -6.744, 8.327], [2.596, -3.678, 8.327], [-1.77, -9.196, 8.327], [3.304, -8.583, 7.0], [3.894, -5.518, 7.0], [-0.472, -11.036, 7.0], [0.118, -7.97, 7.0], [6.489, -9.196, 7.0], [7.079, -6.131, 7.0], [2.714, -11.649, 7.0], [9.085, -12.875, 7.0], [9.675, -9.809, 7.0], [5.31, -15.327, 7.0], [5.899, -12.262, 7.0], [0.708, -4.905, 7.0], [1.298, -1.839, 7.0], [-3.068, -7.357, 7.0]]}, "structure_after_dft": {"cell_A": [[-4.955, -8.583, 0.0], [11.563, -8.583, 0.0], [0.0, 0.0, 27.293]], "symbols": ["Mo", "Se", "Se", "Mo", "Se", "Se", "Mo", "Se", "Se", "Mo", "Se", "Se", "Mo", "Se", "Se", "Mo", "Se", "Se", "Mo", "Se", "Se", "Mo", "Se", "Se", "Mo", "Se", "Se", "Mo", "Se", "Se", "Mo", "Se", "Se", "Mo", "Se", "Se", "Mo", "Se", "Se", "Mo", "Se", "Se", "Mo", "Se", "Se", "Mo", "Mo", "Mo", "Mo", "Mo", "Mo", "Mo", "Mo", "Mo", "Mo", "Mo", "Mo", "Mo", "Mo", "Mo", "Mo", "Mo", "Mo", "Mo", "Mo", "Mo", "Mo", "Mo", "Mo", "Mo", "Mo", "Mo", "Mo", "Mo", "Mo", "Mo", "Mo", "Mo", "Mo", "Mo", "Mo", "Mo", "Mo", "Mo", "Mo", "Mo", "Mo", "Mo", "Mo", "Mo", "Mo", "Mo", "Mo", "Mo", "Mo", "Mo", "Mo", "Mo", "Mo", "Mo", "Mo", "Mo", "Mo", "Mo", "Mo", "Mo", "Mo", "Mo", "Mo", "Mo", "Mo", "Mo", "Mo", "Mo", "Mo", "Mo", "Mo", "Mo", "Mo", "Mo", "Mo", "Mo", "Mo", "Mo", "Mo", "Mo", "Mo", "Mo", "Mo"], "positions_A": [[-1.837, -19.044, 18.577], [-1.614, -17.249, 20.259], [-1.711, -17.211, 15.885], [-3.33, -16.515, 18.638], [-3.321, -14.53, 20.247], [-3.342, -14.565, 16.986], [-4.988, -13.512, 18.647], [-5.046, -11.575, 20.28], [-5.008, -11.624, 16.976], [3.276, -22.036, 18.601], [3.197, -20.094, 20.221], [3.258, -20.121, 16.941], [1.586, -19.093, 18.523], [1.633, -17.187, 20.115], [1.616, -17.258, 16.702], [-0.057, -16.318, 18.499], [0.033, -14.446, 20.151], [-0.059, -14.353, 16.77], [-1.674, -13.542, 18.585], [-1.73, -11.627, 20.25], [-1.766, -11.6, 16.955], [-3.397, -10.616, 18.625], [-3.395, -8.695, 20.249], [-3.303, -8.788, 16.859], [4.895, -19.168, 18.593], [4.887, -17.219, 20.163], [5.0, -17.361, 16.77], [3.3, -16.295, 18.43], [3.266, -14.398, 20.091], [3.283, -14.37, 16.782], [1.616, -13.432, 18.459], [1.61, -11.586, 20.196], [1.525, -11.402, 16.786], [-0.092, -10.625, 18.598], [-0.063, -8.736, 20.28], [-0.064, -8.778, 16.86], [-1.714, -7.795, 18.614], [-1.709, -5.87, 20.27], [-1.655, -5.866, 16.981], [6.58, -16.328, 18.526], [6.523, -14.401, 20.182], [6.624, -14.383, 16.908], [4.915, -13.425, 18.483], [4.854, -11.5, 20.131], [4.799, -11.392, 16.889], [-1.758, -9.136, 14.572], [-1.228, -6.078, 14.501], [-0.516, -3.054, 14.498], [-0.064, -0.001, 14.597], [1.448, -9.84, 14.535], [2.007, -6.721, 14.534], [2.621, -3.658, 14.521], [4.031, -13.465, 14.516], [4.579, -10.444, 14.508], [5.171, -7.427, 14.681], [5.733, -4.34, 14.593], [7.151, -14.113, 14.478], [7.834, -11.077, 14.493], [8.253, -8.004, 14.714], [-3.045, -7.349, 13.141], [9.094, -12.865, 13.121], [9.669, -9.802, 13.157], [5.311, -15.324, 13.16], [0.11, -7.96, 13.138], [0.686, -4.881, 13.127], [1.301, -1.828, 13.152], [2.72, -11.656, 13.121], [3.298, -8.579, 13.096], [3.873, -5.504, 13.146], [-0.499, -11.045, 13.144], [5.939, -12.278, 13.11], [6.503, -9.21, 13.146], [7.08, -6.123, 13.16], [7.197, -14.101, 11.498], [7.787, -11.036, 11.498], [8.377, -7.97, 11.498], [4.012, -13.488, 11.498], [-1.18, -6.131, 11.498], [-0.59, -3.065, 11.498], [6.607, -17.166, 11.498], [1.416, -9.809, 11.498], [2.006, -6.744, 11.498], [2.596, -3.678, 11.498], [-1.77, -9.196, 11.498], [4.602, -10.422, 11.498], [5.192, -7.357, 11.498], [0.826, -12.875, 11.498], [5.899, -12.262, 10.024], [6.489, -9.196, 10.024], [7.079, -6.131, 10.024], [2.714, -11.649, 10.024], [9.085, -12.875, 10.024], [9.675, -9.809, 10.024], [5.31, -15.327, 10.024], [0.118, -7.97, 10.024], [0.708, -4.905, 10.024], [1.298, -1.839, 10.024], [-3.068, -7.357, 10.024], [3.304, -8.583, 10.024], [3.894, -5.518, 10.024], [-0.472, -11.036, 10.024], [4.602, -10.422, 8.368], [5.192, -7.357, 8.368], [5.781, -4.292, 8.368], [1.416, -9.809, 8.368], [7.787, -11.036, 8.368], [8.377, -7.97, 8.368], [4.012, -13.488, 8.368], [-1.18, -6.131, 8.368], [-0.59, -3.065, 8.368], [0.0, 0.0, 8.368], [7.197, -14.101, 8.368], [2.006, -6.744, 8.368], [2.596, -3.678, 8.368], [-1.77, -9.196, 8.368], [3.304, -8.583, 7.035], [3.894, -5.518, 7.035], [-0.472, -11.036, 7.035], [0.118, -7.97, 7.035], [6.489, -9.196, 7.035], [7.079, -6.131, 7.035], [2.714, -11.649, 7.035], [9.085, -12.875, 7.035], [9.675, -9.809, 7.035], [5.31, -15.327, 7.035], [5.899, -12.262, 7.035], [0.708, -4.905, 7.035], [1.298, -1.839, 7.035], [-3.068, -7.357, 7.035]]}}, {"contact_thickness": "7 planes", "contact_strains": [0.032, -0.007], "area_A2": 141.78, "weight": 0.5, "values": {"electron_barrier_eV": 0.813, "hole_barrier_eV": 0.992, "work_function_of_slab_underside_eV": 3.952, "vacuum_level_change_on_adding_sheet_eV": 0.58, "rigid_work_of_separation_J_per_m2": 2.254, "spacing_between_outer_planes_A": 2.242}, "largest_force_eV_per_A": 0.029, "structure_from_learned_potential": {"cell_A": [[-4.955, -8.583, 0.0], [11.563, -8.583, 0.0], [0.0, 0.0, 28.856]], "symbols": ["Mo", "Se", "Se", "Mo", "Se", "Se", "Mo", "Se", "Se", "Mo", "Se", "Se", "Mo", "Se", "Se", "Mo", "Se", "Se", "Mo", "Se", "Se", "Mo", "Se", "Se", "Mo", "Se", "Se", "Mo", "Se", "Se", "Mo", "Se", "Se", "Mo", "Se", "Se", "Mo", "Se", "Se", "Mo", "Se", "Se", "Mo", "Se", "Se", "Mo", "Mo", "Mo", "Mo", "Mo", "Mo", "Mo", "Mo", "Mo", "Mo", "Mo", "Mo", "Mo", "Mo", "Mo", "Mo", "Mo", "Mo", "Mo", "Mo", "Mo", "Mo", "Mo", "Mo", "Mo", "Mo", "Mo", "Mo", "Mo", "Mo", "Mo", "Mo", "Mo", "Mo", "Mo", "Mo", "Mo", "Mo", "Mo", "Mo", "Mo", "Mo", "Mo", "Mo", "Mo", "Mo", "Mo", "Mo", "Mo", "Mo", "Mo", "Mo", "Mo", "Mo", "Mo", "Mo", "Mo", "Mo", "Mo", "Mo", "Mo", "Mo", "Mo", "Mo", "Mo", "Mo", "Mo", "Mo", "Mo", "Mo", "Mo", "Mo", "Mo", "Mo", "Mo", "Mo", "Mo", "Mo", "Mo", "Mo", "Mo", "Mo", "Mo", "Mo", "Mo", "Mo", "Mo", "Mo", "Mo", "Mo", "Mo", "Mo", "Mo", "Mo", "Mo", "Mo", "Mo", "Mo"], "positions_A": [[1.361, -20.421, 20.164], [1.378, -18.514, 21.813], [1.326, -18.551, 18.464], [-0.32, -17.574, 20.186], [-0.287, -15.666, 21.856], [-0.273, -15.657, 18.543], [-1.919, -14.688, 20.189], [-1.991, -12.735, 21.797], [-1.926, -12.79, 18.525], [6.316, -23.245, 20.105], [6.289, -21.34, 21.759], [6.265, -21.313, 18.438], [4.632, -20.406, 20.121], [4.736, -18.484, 21.68], [4.635, -18.437, 17.645], [3.01, -17.589, 20.139], [3.048, -15.717, 21.82], [3.016, -15.675, 18.512], [1.376, -14.719, 20.208], [1.331, -12.784, 21.852], [1.363, -12.821, 18.554], [-0.294, -11.799, 20.166], [-0.321, -9.868, 21.763], [-0.214, -9.974, 18.356], [7.927, -20.372, 20.097], [7.966, -18.438, 21.669], [8.0, -18.529, 18.229], [6.347, -17.521, 20.008], [6.387, -15.694, 21.717], [6.332, -15.542, 18.335], [4.684, -14.756, 20.152], [4.66, -12.825, 21.814], [4.617, -12.799, 18.551], [2.975, -11.814, 20.196], [2.985, -9.915, 21.849], [3.039, -9.984, 18.409], [1.383, -8.983, 20.137], [1.338, -7.057, 21.786], [1.404, -7.047, 18.516], [9.649, -17.545, 20.027], [9.616, -15.654, 21.708], [9.647, -15.601, 18.393], [7.989, -14.654, 20.072], [7.992, -12.798, 21.785], [7.912, -12.684, 18.373], [-1.876, -9.256, 16.308], [-1.201, -6.164, 16.103], [-0.602, -3.065, 16.115], [-0.073, -0.106, 16.327], [1.39, -9.821, 16.211], [1.946, -6.774, 16.079], [2.622, -3.706, 16.091], [4.054, -13.434, 16.121], [4.648, -10.33, 16.189], [5.157, -7.318, 16.087], [5.843, -4.283, 16.089], [7.182, -14.153, 16.178], [7.834, -11.055, 16.14], [8.39, -7.97, 16.134], [-3.07, -7.346, 14.734], [9.096, -12.87, 14.7], [9.681, -9.81, 14.653], [5.284, -15.336, 14.721], [0.123, -7.975, 14.728], [0.726, -4.908, 14.678], [1.295, -1.826, 14.705], [2.715, -11.634, 14.732], [3.325, -8.59, 14.711], [3.894, -5.511, 14.689], [-0.488, -11.018, 14.724], [5.885, -12.278, 14.725], [6.508, -9.203, 14.695], [7.069, -6.115, 14.688], [7.197, -14.101, 13.08], [7.787, -11.036, 13.08], [8.377, -7.97, 13.08], [4.012, -13.488, 13.08], [-1.18, -6.131, 13.08], [-0.59, -3.065, 13.08], [6.607, -17.166, 13.08], [1.416, -9.809, 13.08], [2.006, -6.744, 13.08], [2.596, -3.678, 13.08], [-1.77, -9.196, 13.08], [4.602, -10.422, 13.08], [5.192, -7.357, 13.08], [0.826, -12.875, 13.08], [5.899, -12.262, 11.535], [6.489, -9.196, 11.535], [7.079, -6.131, 11.535], [2.714, -11.649, 11.535], [9.085, -12.875, 11.535], [9.675, -9.809, 11.535], [5.31, -15.327, 11.535], [0.118, -7.97, 11.535], [0.708, -4.905, 11.535], [1.298, -1.839, 11.535], [-3.068, -7.357, 11.535], [3.304, -8.583, 11.535], [3.894, -5.518, 11.535], [-0.472, -11.036, 11.535], [4.602, -10.422, 9.982], [5.192, -7.357, 9.982], [5.781, -4.292, 9.982], [1.416, -9.809, 9.982], [7.787, -11.036, 9.982], [8.377, -7.97, 9.982], [4.012, -13.488, 9.982], [-1.18, -6.131, 9.982], [-0.59, -3.065, 9.982], [0.0, 0.0, 9.982], [7.197, -14.101, 9.982], [2.006, -6.744, 9.982], [2.596, -3.678, 9.982], [-1.77, -9.196, 9.982], [3.304, -8.583, 8.337], [3.894, -5.518, 8.337], [-0.472, -11.036, 8.337], [0.118, -7.97, 8.337], [6.489, -9.196, 8.337], [7.079, -6.131, 8.337], [2.714, -11.649, 8.337], [9.085, -12.875, 8.337], [9.675, -9.809, 8.337], [5.31, -15.327, 8.337], [5.899, -12.262, 8.337], [0.708, -4.905, 8.337], [1.298, -1.839, 8.337], [-3.068, -7.357, 8.337], [2.006, -6.744, 7.0], [2.596, -3.678, 7.0], [-1.77, -9.196, 7.0], [-1.18, -6.131, 7.0], [5.192, -7.357, 7.0], [0.826, -12.875, 7.0], [1.416, -9.809, 7.0], [7.787, -11.036, 7.0], [8.377, -7.97, 7.0], [4.012, -13.488, 7.0], [4.602, -10.422, 7.0], [-0.59, -3.065, 7.0], [6.607, -17.166, 7.0], [7.197, -14.101, 7.0]]}, "structure_after_dft": {"cell_A": [[-4.955, -8.583, 0.0], [11.563, -8.583, 0.0], [0.0, 0.0, 28.856]], "symbols": ["Mo", "Se", "Se", "Mo", "Se", "Se", "Mo", "Se", "Se", "Mo", "Se", "Se", "Mo", "Se", "Se", "Mo", "Se", "Se", "Mo", "Se", "Se", "Mo", "Se", "Se", "Mo", "Se", "Se", "Mo", "Se", "Se", "Mo", "Se", "Se", "Mo", "Se", "Se", "Mo", "Se", "Se", "Mo", "Se", "Se", "Mo", "Se", "Se", "Mo", "Mo", "Mo", "Mo", "Mo", "Mo", "Mo", "Mo", "Mo", "Mo", "Mo", "Mo", "Mo", "Mo", "Mo", "Mo", "Mo", "Mo", "Mo", "Mo", "Mo", "Mo", "Mo", "Mo", "Mo", "Mo", "Mo", "Mo", "Mo", "Mo", "Mo", "Mo", "Mo", "Mo", "Mo", "Mo", "Mo", "Mo", "Mo", "Mo", "Mo", "Mo", "Mo", "Mo", "Mo", "Mo", "Mo", "Mo", "Mo", "Mo", "Mo", "Mo", "Mo", "Mo", "Mo", "Mo", "Mo", "Mo", "Mo", "Mo", "Mo", "Mo", "Mo", "Mo", "Mo", "Mo", "Mo", "Mo", "Mo", "Mo", "Mo", "Mo", "Mo", "Mo", "Mo", "Mo", "Mo", "Mo", "Mo", "Mo", "Mo", "Mo", "Mo", "Mo", "Mo", "Mo", "Mo", "Mo", "Mo", "Mo", "Mo", "Mo", "Mo", "Mo", "Mo", "Mo", "Mo", "Mo"], "positions_A": [[1.326, -20.44, 20.163], [1.362, -18.545, 21.834], [1.352, -18.592, 18.412], [-0.293, -17.602, 20.175], [-0.289, -15.683, 21.834], [-0.241, -15.675, 18.543], [-1.914, -14.68, 20.167], [-1.986, -12.738, 21.788], [-1.93, -12.769, 18.507], [6.332, -23.23, 20.055], [6.278, -21.31, 21.708], [6.223, -21.204, 18.45], [4.542, -20.287, 20.148], [4.762, -18.478, 21.815], [4.656, -18.431, 17.416], [3.052, -17.743, 20.191], [3.054, -15.764, 21.807], [3.032, -15.786, 18.545], [1.386, -14.741, 20.211], [1.332, -12.804, 21.844], [1.373, -12.851, 18.543], [-0.29, -11.81, 20.155], [-0.302, -9.865, 21.728], [-0.195, -9.999, 18.329], [7.96, -20.323, 20.096], [8.009, -18.417, 21.685], [7.988, -18.493, 18.268], [6.325, -17.541, 20.069], [6.408, -15.678, 21.726], [6.318, -15.577, 18.34], [4.706, -14.77, 20.155], [4.648, -12.856, 21.82], [4.614, -12.83, 18.521], [2.984, -11.848, 20.191], [2.98, -9.921, 21.808], [3.07, -10.017, 18.418], [1.385, -8.969, 20.09], [1.334, -7.047, 21.749], [1.426, -7.024, 18.477], [9.671, -17.524, 19.998], [9.643, -15.629, 21.664], [9.653, -15.59, 18.352], [7.99, -14.661, 20.037], [7.982, -12.813, 21.769], [7.901, -12.636, 18.355], [-1.882, -9.235, 16.292], [-1.148, -6.108, 16.089], [-0.62, -3.097, 16.075], [0.016, -0.075, 16.256], [1.416, -9.827, 16.162], [1.943, -6.76, 16.047], [2.642, -3.722, 16.058], [4.055, -13.463, 16.096], [4.612, -10.35, 16.152], [5.159, -7.305, 16.067], [5.854, -4.268, 16.071], [7.137, -14.14, 16.159], [7.797, -11.074, 16.105], [8.371, -7.934, 16.096], [-3.075, -7.355, 14.696], [9.093, -12.887, 14.661], [9.67, -9.806, 14.638], [5.288, -15.316, 14.679], [0.114, -7.97, 14.695], [0.749, -4.92, 14.647], [1.314, -1.852, 14.674], [2.717, -11.64, 14.687], [3.32, -8.574, 14.676], [3.901, -5.51, 14.662], [-0.478, -11.03, 14.692], [5.878, -12.275, 14.676], [6.479, -9.182, 14.67], [7.055, -6.103, 14.663], [7.197, -14.101, 13.082], [7.787, -11.036, 13.082], [8.377, -7.97, 13.082], [4.012, -13.488, 13.082], [-1.18, -6.131, 13.082], [-0.59, -3.065, 13.082], [6.607, -17.166, 13.082], [1.416, -9.809, 13.082], [2.006, -6.744, 13.082], [2.596, -3.678, 13.082], [-1.77, -9.196, 13.082], [4.602, -10.422, 13.082], [5.192, -7.357, 13.082], [0.826, -12.875, 13.082], [5.899, -12.262, 11.544], [6.489, -9.196, 11.544], [7.079, -6.131, 11.544], [2.714, -11.649, 11.544], [9.085, -12.875, 11.544], [9.675, -9.809, 11.544], [5.31, -15.327, 11.544], [0.118, -7.97, 11.544], [0.708, -4.905, 11.544], [1.298, -1.839, 11.544], [-3.068, -7.357, 11.544], [3.304, -8.583, 11.544], [3.894, -5.518, 11.544], [-0.472, -11.036, 11.544], [4.602, -10.422, 9.984], [5.192, -7.357, 9.984], [5.781, -4.292, 9.984], [1.416, -9.809, 9.984], [7.787, -11.036, 9.984], [8.377, -7.97, 9.984], [4.012, -13.488, 9.984], [-1.18, -6.131, 9.984], [-0.59, -3.065, 9.984], [0.0, 0.0, 9.984], [7.197, -14.101, 9.984], [2.006, -6.744, 9.984], [2.596, -3.678, 9.984], [-1.77, -9.196, 9.984], [3.304, -8.583, 8.387], [3.894, -5.518, 8.387], [-0.472, -11.036, 8.387], [0.118, -7.97, 8.387], [6.489, -9.196, 8.387], [7.079, -6.131, 8.387], [2.714, -11.649, 8.387], [9.085, -12.875, 8.387], [9.675, -9.809, 8.387], [5.31, -15.327, 8.387], [5.899, -12.262, 8.387], [0.708, -4.905, 8.387], [1.298, -1.839, 8.387], [-3.068, -7.357, 8.387], [2.006, -6.744, 7.033], [2.596, -3.678, 7.033], [-1.77, -9.196, 7.033], [-1.18, -6.131, 7.033], [5.192, -7.357, 7.033], [0.826, -12.875, 7.033], [1.416, -9.809, 7.033], [7.787, -11.036, 7.033], [8.377, -7.97, 7.033], [4.012, -13.488, 7.033], [4.602, -10.422, 7.033], [-0.59, -3.065, 7.033], [6.607, -17.166, 7.033], [7.197, -14.101, 7.033]]}}], "notes_on_the_results": {"notes": ["in the first cell, the atoms of the sheet's lowest plane lie from 1.33 to 2.43 Å over the contact's top plane, and the barriers are means over places that differ by up to 0.42 eV", "in the second cell, the atoms of the sheet's lowest plane lie from 1.29 to 2.42 Å over the contact's top plane, and the barriers are means over places that differ by up to 0.43 eV", "a bond in the sheet has changed by over 10%, so the barriers only say where the free sheet's edges would lie"]}, "run_times": ["starting structure from the learned potential PET-MAD, 2 runs (129 to 143 atoms): 56 to 64 s each on 16 vCPUs (Intel Xeon).", "r²SCAN+rVV10 relaxation in our DFT code, 2 runs (129 to 143 atoms): 1,016 to 1,672 s each on 60 vCPUs (AMD EPYC).", "r²SCAN+rVV10 single point in our DFT code, 2 runs (129 to 143 atoms): 299 to 316 s each on 60 vCPUs (AMD EPYC).", "r²SCAN+rVV10 single points on the whole and its two parts in our DFT code, 2 runs (129 to 143 atoms): 313 to 329 s each on 60 vCPUs (AMD EPYC)."]}